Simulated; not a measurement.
{"material": "Fm-3m MgO(100) on Fm-3m TaN(100), which rearranged", "what": "A dielectric film's permittivity, and the inverse capacitance of its ideal interface, calculated in r²SCAN+rVV10", "check_against_measurements": "The interface capacitance from this method failed its check against measurements, so it is only an ideal, abrupt interface's and shouldn't be taken for a real device's. On six measured capacitors it did worse than guessing, being about 60 m²/F too low for two of amorphous Al₂O₃, for which sapphire stood in, and from 7 too low to 9 too high for the others. The permittivities were far better than guessing, but also missed the bars that were set beforehand: the static one through a few crystals with soft modes, and the electronic one narrowly.", "cell": {"method": "Both lattices are from r²SCAN+rVV10 in VASP, and the electrode is strained to fit the film. This is the pair's smallest fit, whose faces needn't be those that would grow. The learned potential PET-MAD, with D3's dispersion, relaxed 32 placings and chose the endings and how the two lie. r²SCAN+rVV10 in our DFT code then relaxed the stack to 0.01 eV/Å, within any symmetry that it nearly had, and with the electrode's last 3 Å held where that potential left it. The DFT runs have no spin. It wasn't searched for unstable modes, and nothing tests whether the two would react.", "film": {"bulk_lattice_lengths_A": [4.185, 4.185, 4.185], "atoms": 22, "thickness_between_outer_atoms_A": 21.1, "plane_at_the_interface_before_relaxing": "1 Mg and 1 O"}, "electrode": {"bulk_lattice_lengths_A": [4.389, 4.389, 4.389], "atoms": 10, "thickness_between_outer_atoms_A": 10.8, "plane_at_the_interface_before_relaxing": "1 Ta and 1 N", "strain_in_the_plane": "−4.6% and −4.6%"}, "shortest_distance_across": "2.11 Å, from the electrode's N to the film's Mg"}, "warnings": ["Some of these results are doubtful; see the notes after them."], "definitions": "The permittivity is along the film's normal. For a film of thickness t, 1/C per area is t/(ε ε₀) plus this one interface's inverse capacitance, and a capacitor's other interface adds its own. t counts from where the film would begin if all its atoms had the density of its middle, and each Å by which that plane is moved into the film adds 11.29/ε m²/F. A negative value only means that the film acts thinner than t. The added oxide thickness is the same quantity in Å of SiO₂. The electrode's imperfect screening is included. A small part of that, the Fermi level's rise within its bands, was worked out from its levels outside the program. Here t counts from 1.06 Å above the electrode's highest atom. Our DFT code's own output counts t from the input's dielectric_boundary, midway between the two sides, and lacks that small part, so it prints another value.", "with_relaxed_ions": {"method": "r²SCAN+rVV10, on 9×9 k-points with 0.15 eV of Gaussian smearing. A charged sheet over the film draws in 3×10¹² electrons per cm², and the values come from a straight line through the potential's change in the film. The ions relax in its field, at 0 K, with the film free along its normal and in shear but clamped in its plane. Constant forces cancel those that the first relaxation left.", "program": "Our DFT code (PAW, 500 eV)", "known_error": "The permittivity was a median of 4% from measurements at room temperature, on 39 crystals, but four of the five measured above 30 came out 18 to 110% too high. The inverse capacitance failed its check, and in trials on about 40 stacks a thicker film, a tighter relaxation or an electrode's finer k-mesh moved it by up to 0.8 m²/F, but for one that then fell into another structure.", "errors_from_the_lines_bend_and_any_leak_alone": {"permittivity": 0.01, "inverse_capacitance_m2_per_F": 0.02}, "static_permittivity": 9.86, "inverse_interface_capacitance_m2_per_F": -1.7, "added_oxide_thickness_A": -0.6}, "with_frozen_ions": {"method": "r²SCAN+rVV10, on 9×9 k-points with 0.15 eV of Gaussian smearing. A charged sheet over the film draws in 3×10¹² electrons per cm², and the values come from a straight line through the potential's change in the film. The ions are frozen.", "program": "Our DFT code (PAW, 500 eV)", "known_error": "The permittivity was 5% too high on average, against 36 measured crystals. This inverse capacitance wasn't compared with measurements. A k-mesh twice as fine moved it by up to 0.3 m²/F on ten electrodes. VASP repeated it within 0.5 on five of the six stacks that had a value in both codes.", "errors_from_the_lines_bend_and_any_leak_alone": {"permittivity": 0.0009, "inverse_capacitance_m2_per_F": 0.01}, "electronic_permittivity": 3.02, "inverse_interface_capacitance_m2_per_F": 1.5, "added_oxide_thickness_A": 0.5}, "bulk_crystal": {"method": "The dielectric response of the film's bulk crystal in r²SCAN+rVV10, along the film's normal, at 0 K and in a fixed cell", "program": "our DFT code", "known_error": "Against measurements, the electronic value was 5% too high on average (41 crystals). The static one was a median of 5% off (43), but up to 60% too high where a mode is soft, and over three times too high in rutile.", "pressure_at_this_lattice_GPa": 1.3, "static_permittivity": 9.38, "electronic_permittivity": 3.01}, "structure": {"about": "As relaxed above. The first 22 atoms are the film's.", "cell_in_the_plane_A": [[2.959, 0.0], [0.0, 2.959]], "symbols": "Mg O Mg O Mg O Mg O Mg O Mg O Mg O Mg O Mg O Mg O Mg O Ta N Ta N Ta N Ta N Ta N", "positions_A": "2.96 2.97 39.87; 1.48 1.49 39.91; 1.48 1.49 37.79; 2.96 2.97 37.78; 2.96 2.97 35.68; 1.48 1.49 35.69; 1.48 1.49 33.58; 0.00 0.01 33.58; 2.96 2.97 31.48; 1.48 1.49 31.48; 1.48 1.49 29.38; 0.00 2.97 29.38; 0.00 0.01 27.28; 1.48 1.49 27.28; 1.48 1.49 25.18; 2.96 0.01 25.18; 0.00 2.97 23.08; 1.48 1.49 23.08; 1.48 1.49 20.97; 0.00 0.01 20.98; 0.00 2.97 18.88; 1.48 1.49 18.85; 1.48 1.49 6.38; 2.96 0.01 6.00; 2.96 0.01 8.32; 1.48 1.49 8.66; 1.48 1.49 11.18; 2.96 0.01 10.55; 0.00 2.97 13.95; 1.48 1.49 13.20; 1.48 1.49 16.30; 0.00 2.97 16.77"}, "notes_on_the_results": {"warnings": ["The electrode's bonds have changed by 0.31 Å rms since it was joined, so it may no longer have the named structure."]}, "run_times": ["structure search with the learned potential PET-MAD and D3 (32 atoms): 96 s on 16 vCPUs (Intel Xeon).", "r²SCAN+rVV10 relaxation of the stack in our DFT code (32 atoms): 43 s on 16 vCPUs (AMD EPYC).", "r²SCAN+rVV10 gating of the stack with frozen ions in our DFT code (32 atoms): 53 s on 16 vCPUs (AMD EPYC).", "r²SCAN+rVV10 gating of the stack with relaxed ions in our DFT code (32 atoms): 162 s on 16 vCPUs (AMD EPYC).", "r²SCAN+rVV10 dielectric response of the bulk crystal in our DFT code (2 atoms): 12 s on 16 vCPUs (AMD EPYC)."]}